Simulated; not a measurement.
{"formula": "Ti2CoIr2AuAl2", "space_group": "P-4m2", "property": "optical response and colour of a metal", "method": {"name": "r²SCAN", "program": "dft", "known_error": "In our tests on 21 metals, its reflectance near 633 nm missed the measured one by 4 percentage points in the median, but by 19 to 28 in copper, TiN and AuAl₂, and in an earlier test by 38 in VN."}, "notes": ["The spectrum is that of independent particles, without local fields or spin–orbit coupling. The free electrons' damping isn't calculated, but taken as 0.1 eV. The transitions between bands are smeared by 0.1 eV, and their lifetimes, which would smooth peaks and dips, are left out.", "A reflectance is a flat surface's at normal incidence, and the colour is that of its mirror reflection in daylight. They and ε are means over polarisations. The film is free-standing and has that mean ε, and the sunlight is AM1.5G. The sphere is far smaller than the wavelength, and a value for a range is a mean over photon energy. The dip is the lowest clear local minimum from 390 to 750 nm, and its place is only rough.", "These are the figures of the magnetic order that is given, and can change much with that order. The plasma energy and colour can be far off if the moments are false.", "The lowest plasmon is taken as the first energy at which ε₁ rises through zero with an ε₂ under 2, or under 5 if that zero is sharp. The strongest peak of energy loss can lie far higher. Over 8 eV ε₁ often grazes zero, so the plasmon can be many eV wide, and another zero could have counted. Its energy hasn't been tested against measurement.", "The remaining notes are on the crystal's structure and ground state.", "r²SCAN puts the magnetic metals Cr, Fe and Co too low in energy beside many of their compounds, so one that has been made can seem unstable, most of all where that element is among its competing phases.", "r²SCAN can give a metal moments that are too large, or that the real one lacks, and can choose the wrong order."], "caution": "The crystal's structure or ground state is in some doubt; see the notes after the results.", "structure": {"cell": {"a": 4.281, "c": 6.304}, "sites": [["Ti", "2g", 0, 0.5, 0.2354], ["Co", "1a", 0, 0, 0], ["Ir", "1b", 0.5, 0.5, 0], ["Ir", "1d", 0, 0, 0.5], ["Au", "1c", 0.5, 0.5, 0.5], ["Al", "2g", 0, 0.5, 0.7607]], "relaxed_in": "r²SCAN", "starting_structure": "a calculated one from the Open Quantum Materials Database"}, "values": {"unscreened_plasma_energy_of_free_electrons_eV": 3.47, "least_unscreened_plasma_energy_over_polarisations_eV": 3.38, "polarisation_of_plasmon_and_onset": "none, as they are those of the mean ε", "lowest_plasmon_eV": 18.51, "interband_onset_eV": null, "reflectance_percent": {"450 nm": 48, "550 nm": 43, "633 nm": 46, "650 nm": 47}, "permittivity_at_633_nm": {"ε1": 7.3, "ε2": 17}, "dip_in_reflectance": {"wavelength_nm": 530, "reflectance_percent": 43}, "interband_ε2": {"0.5 eV": 32, "0.75 eV": 22, "1 eV": 15, "1.25 eV": 21, "1.5 eV": 22, "2 eV": 16, "3 eV": 21, "5 eV": 12}, "colour_CIELAB": {"L*": 72, "a*": 3, "b*": -4, "C*": 5}, "sunlight_absorbed_by_an_opaque_piece_percent": 51, "daylight_through_a_10_nm_film_percent": 27, "width_of_hyperbolic_range_eV": 0.0, "absorption_of_a_small_sphere_in_water_um2_per_um3": {"400 to 700 nm": 9.7, "700 to 1350 nm": 4.9}, "mean_interband_ε2_from_800_to_2500_nm": 21}, "ground_state": {"method": "r²SCAN", "program": "dft", "energy_above_hull_meV_per_atom": 89, "magnetic_order": "ferromagnetic", "kind_of_order_is_decided_in_this_method": false}, "notes_on_the_results": {"notes": ["The free electrons' plasma energy is 3.47 eV (3.4 across c and 3.7 along c). The mean ε₁ first rises through zero at 0.83 eV, but with an ε₂ of 22 that is too damped to count as a plasmon. The lowest zero that is sharp, or has little loss, is the plasmon at 18.51 eV.", "Up to 8 eV, the mean ε₂ of the transitions between bands has local peaks of 22 at 1.5 eV and 21 at 3.0 eV. It is already over 1 at 0.3 eV, the lowest energy that is looked at, so no onset is given. A clear window, in which it stays under 1 just above the plasmon, is looked for only where the plasmon lies under 5 eV.", "At 633 nm, depending on the polarisation, it reflects 47% across c and 44% along c, a contrast of 3 points.", "The absorption of a small sphere of it in water has no strong, clear peak between 0.5 and 5 eV, but rises to 43 μm² per μm³ by 5 eV. The sphere's plasmon needs ε₁ near −3.5 and a small ε₂.", "From 0.75 eV to 0.98 eV, ε₁ is negative for one polarisation and positive for another, and that is the widest of several such stretches. But to count as hyperbolic it has to be larger in size than ε₂ in both, and no such range is 0.05 eV wide. Within that stretch it comes nearest at 0.87 eV, where ε is 5.6 + 19i across c and −7.0 + 24i along c.", "The remaining notes are on the crystal's structure and ground state.", "The magnetic order is undecided, since the lowest states are too close to rank with confidence."]}, "run_times": {"this_property": ["r²SCAN single point with independent-particle optics (8 atoms, 720 k-points, 180-point k-mesh for the optics, 113 bands, k·p interpolation between the k-points, spin-polarised): 2.8 min on 4 vCPUs (Intel Xeon)."]}}